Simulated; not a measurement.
{"formula": "CuP4Se3Cl", "space_group": "P2_1/c", "property": "spin–orbit splittings at the band edges", "method": {"name": "r²SCAN with spin–orbit coupling", "program": "dft", "known_error": "In our tests on 11 semiconductors with no atom heavier than tellurium, r²SCAN's split-off energies were typically 5% under the measured ones (in Carrier and Wei, arXiv:cond-mat/0403409), while its gaps are usually too narrow, and its spin splittings have had only one test against measurement (Sakano et al., arXiv:1205.3005)."}, "notes": ["The bands, and so the gap, were made self-consistent with spin–orbit coupling, with no atom moved.", "The crystal has an inversion, which with time reversal keeps every level twofold, so no band's spins are split.", "Coordinates of k are in the reciprocal axes of the conventional cell.", "The remaining notes are on the crystal's structure and ground state.", "r²SCAN binds monovalent Cu in halides too weakly against divalent Cu and the metal, by 0.3 to 0.5 eV for each Cu atom in our tests against measurement. So it makes the real CuCl, CuBr and CuI unstable, and halides with less Cu too stable.", "r²SCAN+rVV10 puts Cu's and Ag's filled d levels too high, so such a compound's gap is typically 0.6 to 1.1 eV too narrow, and can close."], "values": {"r²SCAN_gap_without_the_coupling_eV": 1.68, "r²SCAN_gap_with_the_coupling_eV": 1.66, "valence_top_at": "zone-boundary point k = (0.5, 0, 0)", "conduction_bottom_at": "near k = (0.33, 0, 0.38)", "valence_spin_splitting_meV": 0, "valence_spin_splitting_coefficient_α_eV_Å": 0, "conduction_spin_splitting_meV": 0, "conduction_spin_splitting_coefficient_α_eV_Å": 0}, "structure": {"cell": {"a": 12.327, "b": 11.196, "c": 6.378, "beta": 100.96}, "sites": [["Cu", "4e", 0.0165, 0.1425, 0.24], ["P", "4e", 0.1438, 0.5698, 0.2076], ["P", "4e", 0.1591, 0.0435, 0.431], ["P", "4e", 0.221, 0.6469, 0.9477], ["P", "4e", 0.4091, 0.0355, 0.7761], ["Se", "4e", 0.2829, 0.5178, 0.4732], ["Se", "4e", 0.3068, 0.1604, 0.5394], ["Se", "4e", 0.404, 0.632, 0.0716], ["Cl", "4e", 0.0294, 0.1677, 0.8901]], "relaxed_in": "r²SCAN+rVV10", "starting_structure": "a calculated one from the Materials Project"}, "ground_state": {"method": "r²SCAN+rVV10", "program": "dft", "energy_above_hull_meV_per_atom": 17, "magnetic_order": "none"}, "notes_on_the_results": {"notes": ["Without the coupling, neither edge is a threefold level that lies clear of the other bands, so no split-off energy is given."]}, "run_times": {"this_property": ["r²SCAN single point (36 atoms, 12 k-points): 19 s on 4 vCPUs (AMD EPYC).", "r²SCAN single point (36 atoms, 54 k-points): 19 s on 16 vCPUs (AMD EPYC).", "r²SCAN single point with band energies, 4 runs (36 atoms, 12 k-points): from 16 s (bands at 15 k-points) to 49 s (bands at 61 k-points) on 16 vCPUs (AMD EPYC), summing to 2.1 min.", "r²SCAN+SOC single point with band energies (36 atoms, 12 k-points, with a search for the band edges over many further k-points): 61 s on 16 vCPUs (AMD EPYC).", "Together these used 56 vCPU-minutes."]}}